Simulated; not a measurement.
{"formula": "Sc3N2", "space_group": "P-3m1", "property": "surface energy and work function", "of": {"face": "(0 0 0 1)", "termination": "Sc, with N at 1.14 Å beneath it as cut"}, "method": {"name": "r²SCAN on a slab", "program": "dft", "known_error": "In our r²SCAN tests, work functions were 0.2 eV too low on average and up to 0.7 (37 faces of 16 crystals), and five elements' mean surface energies within 21% of measurement; compounds' are untested."}, "notes": ["The surface stress is rough: in our test on one face of a metal, it went from 0.8 to 1.9 N/m with the mesh and the thickness.", "The cut breaks 33.6 Sc–Sc (3.49 Å) bonds per nm², for the two new faces together.", "The slab is bare and stoichiometric. A learned potential (PET-OMat) chose its cut and starting positions, from which r²SCAN relaxed it. A reconstruction may have been missed, and no other thickness was tried."], "structure": {"cell": {"a": 3.211, "c": 7.921}, "sites": [["Sc", "1a", 0, 0, 0], ["Sc", "2d", "1/3", "2/3", 0.3133], ["N", "2d", "1/3", "2/3", 0.8304]], "relaxed_in": "r²SCAN", "starting_structure": "a calculated one from the Alexandria database", "slab": {"atoms": 10, "thickness_A": 15.8, "surface_cell": {"a": 3.21, "b": 3.21, "gamma": 120.0}}}, "values": {"surface_energy_J_per_m2": 1.6, "work_function_eV": 4.54, "tensile_surface_stress_averaged_over_directions_N_per_m": 0.9, "outer_atoms_move_out_from_slab_middle_A": {"Sc": 0.02}}, "ground_state": {"method": "r²SCAN", "program": "dft", "energy_above_hull_meV_per_atom": 13, "magnetic_order": "none"}, "run_times": {"this_property": ["The learned potential PET-OMat, first guess at the structure, which DFT may not use (5 atoms): 7 s on 4 vCPUs (Intel Xeon).", "The learned potential PET-OMat, screening and relaxations of candidate slabs, 3 runs (at most 112 atoms): from 22 s (1 face) to 1.8 min (14 faces) on 16 vCPUs, summing to 3.1 min.", "r²SCAN relaxation in a fixed cell, 4 runs (cell with vacuum): from 8 s (10 atoms, 144 k-points, 5 steps) to 69 s (30 atoms, 60 k-points, 8 steps) on 16 vCPUs (AMD EPYC), summing to 3.3 min.", "r²SCAN single point, 4 runs: from 12 s (10 atoms, 289 k-points, cell with vacuum) to 50 s (5 atoms, 2,975 k-points) on 4 vCPUs, summing to 2.1 min.", "r²SCAN single point, 4 runs: from 28 s (10 atoms, 1,512 k-points) to 61 s (30 atoms, 119 k-points, cell with vacuum) on 16 vCPUs (AMD EPYC), summing to 3.2 min.", "Together these used 2.7 vCPU-hours.", "These runs were for 4 cuts of its faces together."]}}